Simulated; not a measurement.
{"formula": "BiMg2O2(PO4)", "space_group": "Cmcm", "property": "vacancy", "of": {"defect": "P vacancy", "charge": 0}, "method": {"name": "r²SCAN supercell, relaxed in a fixed cell", "program": "dft", "known_error": "In 25 pure metals the vacancy's energy was 0.3 eV from the measured one on average and up to 1.1 eV off, and five vacancies other than O's in compounds with a gap were 0.2 to 1.1 eV too low; no alloy or metallic compound was checked, and of magnetic compounds only two oxides, whose O vacancies were 0.3 and 0.9 eV too high."}, "notes": ["It is in a supercell of 120 atoms that repeats every 10.6 Å.", "In the compound the chemical potential of P is at most its element's, and wherever it is lower, the vacancy costs less by as much.", "Only the neutral defect was calculated, though in a crystal with a gap a charged one may cost less.", "The values leave out spin–orbit coupling.", "The remaining notes are on the crystal's structure and ground state.", "With spin–orbit coupling a gap in r²SCAN is usually too narrow, so it needn't be nearer the real one than the gap without."], "values": {"formation_energy_with_its_atom_put_in_its_element_eV": 13.57, "the_same_with_no_atom_moved_eV": 17.52, "element_as": "black P (space group Cmce; measured enthalpies usually start from red P or else from white P, which lies higher)", "change_of_net_moment_muB": 1.0}, "structure": {"cell": {"a": 7.802, "b": 11.939, "c": 5.285}, "sites": [["Bi", "4c", 0, 0.0969, 0.25], ["Mg", "8g", 0.1954, 0.4037, 0.25], ["P", "4c", 0, 0.698, 0.25], ["O", "8e", 0.1712, 0, 0], ["O", "8f", 0, 0.3764, 0.5079], ["O", "8g", 0.1622, 0.7691, 0.25]], "relaxed_in": "r²SCAN", "starting_structure": "a calculated one from the Materials Project"}, "ground_state": {"method": "r²SCAN", "program": "dft", "energy_above_hull_meV_per_atom": 0, "magnetic_order": "none"}, "notes_on_the_results": {"notes": ["Relaxing moves the nearest atoms: 4 O by between 1.07 Å inwards and 0.44 Å outwards. That counts only the distance from the site, and the whole move is up to 1.67 Å. The distances that shorten by 0.4 Å or more, to under 3.6 Å, are 2 O–O from 2.52 to 1.41 Å, 1 Mg–O from 3.29 to 2.34 Å, 1 Mg–O from 3.29 to 2.44 Å, 1 Mg–P from 3.83 to 3.05 Å, 2 Mg–O from 3.29 to 2.66 Å, 1 Bi–O from 3.34 to 2.83 Å and 13 more, which may include new bonds. One further Mg atom moves by 0.8 Å.", "The crystal's gap in r²SCAN is 4.30 eV, and the vacancy leaves 1.0 electrons in it, about 0.4 eV above the valence band, and 2.0 electrons in it, about 1.2 eV above the valence band, and 1.0 empty states in it, about 2.4 eV above the valence band. Further filled levels lie up to about 0.1 eV above the valence band.", "A learned potential (PET-OMat) gave DFT its first guess. It also pushed the atoms around this vacancy to look for other minima, and the lowest that it reached in that way led DFT to a higher form. Seven further starting structures for DFT had a new bond or two between the vacancy's anions, or one anion moved into the empty site. One of the second kind gave the lowest form. Also relaxed: the same site from a pushed guess, 0.07 eV higher (its largest move is O's 1.61 Å, its shortest new contact is O–O at 1.32 Å and its highest filled level lies about 0.9 eV above the valence band); the same site from a starting structure with an anion in the empty site, 0.24 eV higher (its largest move is O's 1.41 Å, its shortest new contact is O–O at 1.40 Å and its highest filled level lies about 1.3 eV above the valence band); the same site from the undistorted crystal, 1.03 eV higher (its largest move is O's 0.67 Å, its shortest new contact is O–O at 1.34 Å and its highest filled level lies about 1.4 eV above the valence band); the same site from a starting structure with bonded anions, 1.43 eV higher.", "The remaining notes are on the crystal's structure and ground state.", "Without spin–orbit coupling, a wide gap in r²SCAN of an oxide of Bi is typically within about 10% of the measured edge of absorption."]}, "run_times": {"this_property": ["The learned potential PET-OMat, relaxations of a supercell with a vacancy (119 atoms, 1 defect position): 5.7 min on 16 vCPUs (AMD EPYC).", "r²SCAN relaxation in a fixed cell, 19 runs (6 k-points): from 55 s (119 atoms, 10 steps) to 3.1 min (119 atoms, spin-polarised, 11 steps) on 16 vCPUs, summing to 36 min.", "r²SCAN single point, 22 runs (119 atoms, spin-polarised): from 42 s (6 k-points) to 2.7 min (16 k-points) on 16 vCPUs, summing to 29 min.", "r²SCAN single point, 2 runs (20 atoms): 12 s (36 k-points) and 17 s (96 k-points) on 4 vCPUs (AMD EPYC).", "Together these used 19 vCPU-hours.", "Its runs, timed or not, include those on the perfect crystal, but not any shared ones behind its element's energy."]}}